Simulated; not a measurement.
{"formula": "RuZn5", "space_group": "Cmmm", "property": "magnetic ground state among collinear orders", "method": {"name": "r²SCAN", "program": "dft", "known_error": "On metals with no moment on V to Ni or in an f shell in our tests, it told rightly whether a magnet has a net moment or is an antiferromagnet in 4 of 7, gave moments to 7 of 18 that have no magnetic order, and made weak magnets' moments several times too large. Its competing phases and elements may have used any of our builds. Put on one zero, their energies agreed within 0.13 meV per atom in nine of ten, but about one magnetic run in fifty ended in another state."}, "notes": ["The moments are spins alone, and a site's is that within a sphere whose radius is about 0.4 of its atom's shortest bond.", "r²SCAN can give a metal moments that are too large, or that the real one lacks, and can choose the wrong order."], "caution": "Some of these results are doubtful; see the notes after them.", "structure": {"cell": {"a": 3.736, "b": 11.796, "c": 3.722}, "sites": [["Ru", "2a", 0, 0, 0], ["Zn", "2c", 0.5, 0, 0.5], ["Zn", "4i", 0, 0.3353, 0], ["Zn", "4j", 0, 0.1666, 0.5]], "relaxed_in": "r²SCAN", "starting_structure": "a calculated one from the Alexandria database"}, "values": {"magnetic_order": "antiferromagnetic", "kind_of_order_is_decided_in_this_method": false, "net_moment_μB_per_formula_unit": 0.0, "site_moments_μB": {"Ru": [0.74, -0.74]}, "list_of_orders": [{"order": "the ground state's order (spins opposed in none of the Ru–Ru pairs at 3.71 Å, none at 3.74 Å and all at 6.20 Å)", "energy_meV_per_magnetic_atom": -3.1}, {"order": "parallel spins", "energy_meV_per_magnetic_atom": 0}, {"order": "spins opposed in none of the Ru–Ru pairs at 3.71 Å, all at 3.74 Å and half at 6.20 Å (0.5 μB on Ru)", "energy_meV_per_magnetic_atom": 18.4}, {"order": "spins opposed in all of the Ru–Ru pairs at 3.71 Å, none at 3.74 Å and all at 6.20 Å (0.4 μB on Ru)", "energy_meV_per_magnetic_atom": 28}]}, "ground_state": {"method": "r²SCAN", "program": "dft", "energy_above_hull_meV_per_atom": 66}, "notes_on_the_results": {"notes": ["By their coarse meshes of k-points, the list's energies can be several meV off.", "Another structure of this formula, one from Alexandria in space group Immm, lies 38 meV per atom below the crystal.", "The magnetic order is undecided, since the lowest states are too close to rank with confidence. One of them has a net moment of 0.8 μB per formula unit, and the values are for another. Spins are parallel out to 5.27 Å, and opposed in all of the Ru–Ru pairs at 6.19 Å and in all at 7.22 Å. The spins form alternating (010) layers, 5.9 Å apart.", "This is the lowest state found from seven collinear starts. The list's distances and energies, per Ru, are from rougher runs with fewer k-points, on one structure close to the final one. With the two compared states relaxed and with the full k-points, this state lies 2.0 meV per Ru below parallel spins.", "The ground state leaves out spin–orbit coupling, which is strong on Ru, and can change or remove the moments, and with them the order and any gap."]}}